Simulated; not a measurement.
{"formula": "Bi4MgO8", "space_group": "P1", "property": "orbital make-up of the electronic states", "method": {"name": "r²SCAN, with Löwdin's projections of the states", "program": "our DFT code", "known_error": "In our tests on 61 crystals, our DFT code and VASP agreed within 0.05 eV on a centre and 1 point on a share nine times in ten, but another choice of orbitals often changes a share by 10 to 60% of itself, and typically moves a centre by 0.1 eV, or by 0.3 for an early metal's d and 0.7 for a metal's p."}, "notes": ["Our DFT code projects the states on free atoms' orbitals, made orthogonal by Löwdin's method, and our own script averages over energy, so counts and shares are approximate.", "A shell's centre is the mean energy of the middle 80% of its filled states, over all its element's atoms, and its marks are the means around their 10% and 90% points. Its count includes its share of the bonds, so a formally empty shell has one too.", "What a shell has below the lowest energy that is counted, as in the 2s bands of N, O and F, is left out, so its count can be short.", "Energies are from the valence-band top, and states are counted down to −12 eV, or −17 for Bi 6s. A shell may have gaps between its marks, so its centre is a mean and needn't be a level. Weight in a distant band can pull a mark far out, and the centre too.", "The shares of the highest filled and the lowest empty state are means over any states that are degenerate with them. Those within 0.3 eV can differ, since a flatter band nearby can outweigh that state.", "The rest of the states lies in shells that aren't named, such as most elements' outer s, or in no orbital, as between the atoms. Most metals' empty p shells aren't projected on, so their neighbours' counts and shares take in part of that weight.", "These states are calculated without spin–orbit coupling, which would split Bi 6p.", "The remaining notes are on the crystal's structure and ground state.", "The gap in r²SCAN is typically 20 to 30% too narrow, by our tests."], "caution": "The crystal's structure or ground state is in some doubt; see the notes after the results.", "values": {"filled_shells": {"Bi 6s": {"electrons_per_atom": 1.5, "centre_eV": -8.53, "lower_mark_eV": -10.3, "upper_mark_eV": -1.3}, "Bi 6p": {"electrons_per_atom": 1.3, "centre_eV": -3.86, "lower_mark_eV": -5.3, "upper_mark_eV": -1.6}, "O 2p": {"electrons_per_atom": 5.0, "centre_eV": -2.56, "lower_mark_eV": -5.5, "upper_mark_eV": -0.9}}, "shares_within_0.3_eV_of_the_valence_band_top_percent": {"O 2p": 73, "Bi 6s": 15, "Bi 6p": 9, "the rest": 3}, "shares_within_0.3_eV_of_the_conduction_band_bottom_percent": {"O 2p": 52, "Bi 6s": 27, "Bi 6p": 12, "the rest": 9}, "shares_of_the_highest_filled_state_percent": {"O 2p": 74, "Bi 6s": 16, "Bi 6p": 8, "the rest": 3}, "shares_of_the_lowest_empty_state_percent": {"O 2p": 50, "Bi 6s": 25, "Bi 6p": 14, "the rest": 10}}, "structure": {"cell": {"a": 5.727, "b": 6.18, "c": 6.468, "alpha": 107.2, "beta": 89.02, "gamma": 111.44}, "sites": [["Bi", "1a", 0, 0, 0], ["Bi", "1a", 0.2276, 0.4653, 0.6686], ["Bi", "1a", 0.4481, 0.9224, 0.2748], ["Bi", "1a", 0.7854, 0.5751, 0.418], ["Mg", "1a", 0.6563, 0.3473, 0.9085], ["O", "1a", 0.2316, 0.7715, 0.9631], ["O", "1a", 0.1725, 0.678, 0.4337], ["O", "1a", 0.2148, 0.144, 0.3088], ["O", "1a", 0.2825, 0.2472, 0.8786], ["O", "1a", 0.7888, 0.8629, 0.7025], ["O", "1a", 0.7382, 0.7039, 0.0953], ["O", "1a", 0.8313, 0.3641, 0.6438], ["O", "1a", 0.7713, 0.2083, 0.1083]], "relaxed_in": "r²SCAN", "starting_structure": "a calculated one from the Materials Project"}, "ground_state": {"method": "r²SCAN", "program": "our DFT code", "energy_above_hull_meV_per_atom": 101, "magnetic_order": "none"}, "notes_on_the_results": {"notes": ["The remaining notes are on the crystal's structure and ground state.", "The crystal's relaxation moved far from the starting structure.", "Another structure of this formula, one from the Materials Project in space group P-1, lies 12 meV per atom below the crystal."]}, "run_times": {"this_property": ["Our DFT code, r²SCAN single point with density of states (13 atoms, 100 k-points, 990-point k-mesh for the density of states): 81 s on 16 vCPUs (AMD EPYC)."]}}